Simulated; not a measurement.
{"formula": "La2Ru2GaSn", "space_group": "Cm", "property": "optical response and colour of a metal", "method": {"name": "r²SCAN", "program": "dft", "known_error": "In our tests on 21 metals, its reflectance near 633 nm missed the measured one by 4 percentage points in the median, but by 19 to 28 in copper, TiN and AuAl₂, and in an earlier test by 38 in VN."}, "notes": ["The spectrum is that of independent particles, without local fields or spin–orbit coupling. The free electrons' damping isn't calculated, but taken as 0.1 eV. The transitions between bands are smeared by 0.1 eV, and their lifetimes, which would smooth peaks and dips, are left out.", "A reflectance is a flat surface's at normal incidence, and the colour is that of its mirror reflection in daylight. They and ε are means over polarisations. The film is free-standing and has that mean ε, and the sunlight is AM1.5G. The sphere is far smaller than the wavelength, and a value for a range is a mean over photon energy. The dip is the lowest clear local minimum from 390 to 750 nm, and its place is only rough.", "r²SCAN misplaces the f levels of La, so the transitions from or to them are unreliable.", "The lowest plasmon is taken as the first energy at which ε₁ rises through zero with an ε₂ under 2, or under 5 if that zero is sharp. The strongest peak of energy loss can lie far higher. Over 8 eV ε₁ often grazes zero, so the plasmon can be many eV wide, and another zero could have counted. Its energy hasn't been tested against measurement."], "values": {"unscreened_plasma_energy_of_free_electrons_eV": 3.11, "least_unscreened_plasma_energy_over_polarisations_eV": 2.58, "polarisation_of_plasmon_and_onset": "in the direction in which the crystal conducts best", "lowest_plasmon_eV": 14.43, "interband_onset_eV": null, "reflectance_percent": {"450 nm": 45, "550 nm": 52, "633 nm": 50, "650 nm": 49}, "permittivity_at_633_nm": {"ε1": 5.3, "ε2": 21}, "dip_in_reflectance": {"wavelength_nm": 420, "reflectance_percent": 42}, "interband_ε2": {"0.5 eV": 34, "0.75 eV": 38, "1 eV": 29, "1.25 eV": 25, "1.5 eV": 22, "2 eV": 21, "3 eV": 13, "5 eV": 9.3}, "colour_CIELAB": {"L*": 77, "a*": -3, "b*": 7, "C*": 7}, "sunlight_absorbed_by_an_opaque_piece_percent": 48, "daylight_through_a_10_nm_film_percent": 23, "width_of_hyperbolic_range_eV": 0.0, "absorption_of_a_small_sphere_in_water_um2_per_um3": {"400 to 700 nm": 14, "700 to 1350 nm": 5.8}, "mean_interband_ε2_from_800_to_2500_nm": 30}, "structure": {"cell": {"a": 11.628, "b": 4.775, "c": 5.125, "beta": 105.2}, "sites": [["La", "2a", 0, 0, 0], ["La", "2a", 0.254, 0, 0.6576], ["Ru", "2a", 0.3088, 0, 0.1692], ["Ru", "2a", 0.9329, 0, 0.4683], ["Ga", "2a", 0.7217, 0, 0.1601], ["Sn", "2a", 0.5381, 0, 0.4997]], "relaxed_in": "r²SCAN", "starting_structure": "a calculated one from the Open Quantum Materials Database"}, "ground_state": {"method": "r²SCAN", "program": "dft", "energy_above_hull_meV_per_atom": 36, "magnetic_order": "none"}, "notes_on_the_results": {"notes": ["The free electrons' plasma energy is 3.11 eV (3.6 at 5° from c, 3.0 along b and 2.6 nearly perpendicular to the bc plane). The plasmon is given for light polarised in the direction in which the crystal conducts best. That polarisation's ε₁ first rises through zero at 0.64 eV, but with an ε₂ of 42 that is too damped to count as a plasmon. The lowest zero that is sharp, or has little loss, is the plasmon at 14.43 eV.", "For light polarised in the direction in which the crystal conducts best, the ε₂ of the transitions between bands is already over 1 at 0.3 eV, the lowest energy that is looked at, so no onset is given. A clear window, in which it stays under 1 just above the plasmon, is looked for only where the plasmon lies under 5 eV.", "At 633 nm, by axis, ε is −1.3 + 26i at 51° from a, 7.3 + 15i along b and 10 + 23i at 36° from c. Depending on the polarisation, the reflectance runs from 44 to 60%, a contrast of 16 points.", "The absorption of a small sphere of it in water has no strong, clear peak between 0.5 and 5 eV, but rises to 57 μm² per μm³ by 5 eV. The sphere's plasmon needs ε₁ near −3.5 and a small ε₂.", "From 0.40 eV to 1.40 eV, ε₁ is negative for one polarisation and positive for another, and that is the widest of several such stretches. But to count as hyperbolic it has to be larger in size than ε₂ in both, and no such range is 0.05 eV wide. Within that stretch it comes nearest at 0.96 eV, where ε is −10 + 30i along b and 22 + 38i at 45° from c."]}, "run_times": {"this_property": ["r²SCAN single point with independent-particle optics (6 atoms, 420 k-points, 210-point k-mesh for the optics, 115 bands, k·p interpolation between the k-points): 97 s on 4 vCPUs (AMD EPYC)."]}}